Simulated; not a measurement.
{"formula": "SrNiRuGa2", "space_group": "I-4m2", "property": "orbital make-up of the electronic states", "method": {"name": "r²SCAN, with Löwdin's projections of the states", "program": "our DFT code", "known_error": "In our tests on 61 crystals, our DFT code and VASP agreed within 0.05 eV on a centre and 1 point on a share nine times in ten, but another choice of orbitals often changes a share by 10 to 60% of itself, and typically moves a centre by 0.1 eV, or by 0.3 for an early metal's d and 0.7 for a metal's p."}, "notes": ["Our DFT code projects the states on free atoms' orbitals, made orthogonal by Löwdin's method, and our own script averages over energy, so counts and shares are approximate.", "A shell's centre is the mean energy of the middle 80% of its filled states, over all its element's atoms, and its marks are the means around their 10% and 90% points. Its count includes its share of the bonds, so a formally empty shell has one too.", "Energies are from the Fermi level, and states are counted down to −12 eV, or −17 for Ga 4s and Ga 4p. A shell may have gaps between its marks, so its centre is a mean and needn't be a level. Weight in a distant band can pull a mark far out, and the centre too.", "Densities of states are of both spins, and are converged to about 5%, except beside narrow peaks and in dips. Those at the Fermi level are averaged over about 0.1 eV, so beside a steep edge they take in its tail.", "The rest of the states lies in shells that aren't named, such as most elements' outer s, or in no orbital, as between the atoms. Most metals' empty p shells aren't projected on, so their neighbours' counts and shares take in part of that weight.", "The empty d shell of Sr is projected on for the shares, and not for the counts.", "The d shell of Sr is wide enough to take in part of the neighbours' states, so its weight at the Fermi level can be too high."], "structure": {"cell": {"a": 4.251, "c": 10.388}, "sites": [["Sr", "2a", 0, 0, 0], ["Ni", "2c", 0, 0.5, 0.25], ["Ru", "2d", 0, 0.5, 0.75], ["Ga", "4e", 0, 0, 0.3599]], "relaxed_in": "r²SCAN", "starting_structure": "a calculated one from the Alexandria database"}, "values": {"filled_shells": {"Ni 3d": {"electrons_per_atom": 8.9, "centre_eV": -1.69, "lower_mark_eV": -2.8, "upper_mark_eV": -1.0}, "Ru 4d": {"electrons_per_atom": 7.6, "centre_eV": -2.02, "lower_mark_eV": -4.0, "upper_mark_eV": -0.8}, "Ga 4s": {"electrons_per_atom": 1.3, "centre_eV": -6.65, "lower_mark_eV": -8.0, "upper_mark_eV": -3.3}, "Ga 4p": {"electrons_per_atom": 2.4, "centre_eV": -2.51, "lower_mark_eV": -5.1, "upper_mark_eV": -0.7}}, "states_at_the_fermi_level_per_eV_per_atom": 0.29, "mean_states_per_eV_per_atom_in_ranges_from_the_fermi_level": {"−1.5 to 0 eV": 1.05, "−0.3 to 0 eV": 0.2, "0 to 0.3 eV": 0.46, "0 to 1.5 eV": 0.54}, "shares_at_the_fermi_level_percent": {"Ga 4p": 43, "Ru 4d": 21, "Sr 4d": 17, "Ni 3d": 11, "Ga 4s": 2, "the rest": 5}, "states_at_the_fermi_level_per_eV_per_atom_of_its_element": {"Sr 4d": 0.24, "Ni 3d": 0.17, "Ru 4d": 0.31, "Ga 4s": 0.017, "Ga 4p": 0.31}}, "ground_state": {"method": "r²SCAN", "program": "our DFT code", "energy_above_hull_meV_per_atom": 16, "magnetic_order": "none"}, "notes_on_the_results": {"notes": ["Within 1.5 eV of the Fermi level the density of states, per eV and atom and averaged over about 0.1 eV, is highest (2.17) at −1.40 eV. It stays above half of that from −2.78 to −0.73 eV, which reaches beyond those 1.5 eV. Within 1.5 eV of the Fermi level it is lowest (0.19) at −0.20 eV."]}, "run_times": {"this_property": ["Our DFT code, r²SCAN single point with density of states, 2 runs (5 atoms, 9×9×9 k-mesh, 17×17×17 k-mesh for the density of states): 60 to 77 s each on 4 vCPUs (AMD EPYC).", "Of these, the runs added for the analysis of the shells (methods run: r²SCAN) used 4.0 vCPU-minutes.", "Of these, the runs added for the analysis of the Fermi level (methods run: r²SCAN) used 5.1 vCPU-minutes.", "A calculation may also rest on runs that weren't added for it."]}}